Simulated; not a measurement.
{"formula": "K6Cl5F", "space_group": "C2/m", "property": "relaxed structure and formation energy", "method": {"name": "r²SCAN+rVV10", "program": "dft"}, "notes": ["A learned potential took the relaxation's first steps, and DFT finished it. No distortion of lower symmetry was looked for, except any that an order of spins or orbitals brings, so the crystal may be unstable against one.", "The hull is built from a list of measured and predicted phases of these elements, in the same method. Most of those were relaxed by a learned potential and then loosely by DFT, which in a few left the potential's cell as it was.", "A label such as K1 counts that element's sites, in the structure's order.", "The formation energy is relative to bcc K, Cl₂ molecules and F₂ molecules.", "Our list of phases has no other structure of this formula, so none was compared.", "The gap of a halide in r²SCAN+rVV10 is typically 25 to 35% too narrow, by our tests."], "values": {"formation_energy_eV_per_atom": -2.371, "energy_above_hull_meV_per_atom": 30, "cohesive_energy_eV_per_atom": 3.45, "band_gap_eV": 5.73, "gap_is_direct": true, "least_direct_gap_eV": 5.73, "density_g_per_cm3": 2.11, "volume_Å3_per_atom": 28.2, "magnetic_order": "none", "dimensions_of_bonding": 3, "is_polar": false, "nearest_neighbours_Å": {"K–F": 2.82, "K–Cl": 3.03}, "neighbours": {"K1": "1 F at 2.82 Å and 5 Cl (2 at 3.07, 2 at 3.08 and 1 at 3.28 Å) [KFCl₅ octahedron, angles 85 to 95°]", "K2": "1 F at 2.84 Å and 5 Cl at 3.03 to 3.20 Å [KFCl₅ octahedron, angles 86 to 95°]", "Cl1": "6 K (4 at 3.03 and 2 at 3.28 Å)", "Cl2": "6 K (2 at 3.04, 2 at 3.08 and 2 at 3.20 Å)", "Cl3": "6 K at 3.07 Å", "F": "6 K (2 at 2.82 and 4 at 2.84 Å)"}, "shortest_distances_of_other_pairs_Å": {"K–K": 3.98}, "lowest_mixture_of_other_formulas": [{"formula": "KCl", "space_group": "Fm-3m", "share_of_atoms": 0.833, "formation_energy_eV_per_atom": -2.288, "structure_is_from": "the Materials Project"}, {"formula": "KF", "space_group": "Fm-3m", "share_of_atoms": 0.167, "formation_energy_eV_per_atom": -2.967, "structure_is_from": "the Materials Project"}], "energy_above_that_mixture_meV_per_atom": 30}, "structure": {"cell": {"a": 7.468, "b": 12.922, "c": 7.446, "beta": 109.62}, "sites": [["K", "4i", 0.2722, 0, 0.7347], ["K", "8j", 0.2332, 0.3453, 0.736], ["Cl", "2a", 0, 0, 0], ["Cl", "4g", 0, 0.3279, 0], ["Cl", "4h", 0, 0.166, 0.5], ["F", "2d", 0, 0.5, 0.5]], "relaxed_in": "r²SCAN+rVV10", "before_relaxation": {"source": "a calculated one from the Alexandria database", "space_group": "C2/m", "cell": {"a": 7.622, "b": 13.211, "c": 7.649, "beta": 109.48}, "sites": [["K", "4i", 0.2704, 0, 0.7319], ["K", "8j", 0.2357, 0.3438, 0.7382], ["Cl", "2a", 0, 0, 0], ["Cl", "4g", 0, 0.3311, 0], ["Cl", "4h", 0, 0.1665, 0.5], ["F", "2d", 0, 0.5, 0.5]]}}, "notes_on_the_results": {"notes": ["The relaxed crystal is itself among the listed phases, one from Alexandria.", "No moments survive from a start with parallel spins.", "The band gap is direct, at Γ."], "on_the_method": {"known_error": "On compounds with a large volume per atom in our tests, it missed measured formation enthalpies by 0.06 eV per atom and volumes by 1.7% on average. Its competing phases and elements may have used any of our builds. Put on one zero, their energies agreed within 0.13 meV per atom in nine of ten, but about one magnetic run in fifty ended in another state."}}, "run_times": {"relaxation_and_ground_state": ["The learned potential PET-MAD, first guess at the structure, which DFT may not use (12 atoms): 12 s on 4 vCPUs (AMD EPYC).", "r²SCAN+rVV10 single point (12 atoms, 3×3×3 k-mesh, spin-polarised): 19 s on 4 vCPUs (Intel Xeon).", "r²SCAN+rVV10 single point (12 atoms, 5×5×5 k-mesh): 9 s on 16 vCPUs (Intel Xeon).", "r²SCAN+rVV10 relaxation (12 atoms, 3×3×3 k-mesh, 5 steps): 8 s on 16 vCPUs (Intel Xeon).", "r²SCAN+rVV10 single point with band energies (12 atoms, 3×3×3 k-mesh, bands at 76 k-points): 11 s on 16 vCPUs (Intel Xeon).", "r²SCAN+rVV10 single point with band energies (12 atoms, 3×3×3 k-mesh, bands at 5 k-points): 10 s on 4 vCPUs (Intel Xeon).", "Together these used 10 vCPU-minutes."]}}